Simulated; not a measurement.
{"formula": "C15H10Cl2N2O2", "space_group": "P-1", "property": "Bader charges", "method": {"name": "r²SCAN+rVV10, with Bader's analysis of the density", "program": "our DFT code", "known_error": "In our tests on over 100 crystals, our DFT code's and VASP's mean charges of an element differed by 0.01 e in the median, and by about 0.3 e at most, in perchlorates, where our DFT code's match a calculation with all the electrons."}, "notes": ["Sites are numbered by element in the order of the structure's list, and are given only where an element's atoms differ by 0.05 e or more.", "A Bader charge is not an oxidation state: in a salt it's usually smaller, and in an alloy it also counts how the atoms share the space.", "Our own script averages the atoms' charges, and gives any maximum of the density on a bond between two like atoms of a non-metal or metalloid to those atoms.", "The remaining notes are on the crystal's structure and ground state.", "In a crystal of molecules, the gap in r²SCAN+rVV10 was typically 35 to 45% narrower than by G₀W₀ in our tests."], "values": {"mean_charges_e": {"C": 0.19, "H": 0.13, "O": -1.18, "N": -0.69, "Cl": -0.23}, "charges_of_unlike_sites_e": {"C1": -0.02, "C2": -0.03, "C3": 0.02, "C4": 0.01, "C5": 1.01, "C6": 0.01, "C7": 0.38, "C8": 0.96, "C9": -0.02, "C10": 0.02, "C11": 0.04, "C12": 0.52, "C13": 0.04, "C14": -0.02, "C15": 0.01, "H1": 0.07, "H2": 0.08, "H3": 0.11, "H4": 0.08, "H5": 0.07, "H6": 0.11, "H7": 0.06, "H8": 0.52, "H9": 0.07, "H10": 0.11, "N1": -0.75, "N2": -0.63}, "mean_basin_volumes_Å3": {"C": 10.1, "H": 6.3, "O": 17.3, "N": 12.3, "Cl": 30.0}}, "structure": {"cell": {"a": 6.258, "b": 6.912, "c": 16.387, "alpha": 81.94, "beta": 84.55, "gamma": 73.59}, "sites": [["C", "2i", 0.0045, 0.3635, 0.4223], ["C", "2i", 0.0628, 0.7615, 0.9064], ["C", "2i", 0.0978, 0.4718, 0.2796], ["C", "2i", 0.1198, 0.4112, 0.7288], ["C", "2i", 0.1143, 0.8967, 0.761], ["C", "2i", 0.1196, 0.7165, 0.9879], ["C", "2i", 0.1595, 0.3581, 0.3552], ["C", "2i", 0.1834, 0.0045, 0.611], ["C", "2i", 0.1996, 0.837, 0.8452], ["C", "2i", 0.2133, 0.5172, 0.5858], ["C", "2i", 0.2746, 0.4066, 0.6614], ["C", "2i", 0.2696, 0.8928, 0.6877], ["C", "2i", 0.3165, 0.7493, 0.0081], ["C", "2i", 0.398, 0.8664, 0.8668], ["C", "2i", 0.456, 0.8229, 0.9484], ["H", "2i", 0.0129, 0.6589, 0.0355], ["H", "2i", 0.0067, 0.0936, 0.6145], ["H", "2i", 0.0555, 0.2725, 0.4801], ["H", "2i", 0.0902, 0.2605, 0.1116], ["H", "2i", 0.171, 0.3234, 0.7873], ["H", "2i", 0.2199, 0.4658, 0.2281], ["H", "2i", 0.3342, 0.5121, 0.5338], ["H", "2i", 0.4212, 0.1528, 0.4218], ["H", "2i", 0.3934, 0.1507, 0.0339], ["H", "2i", 0.5066, 0.9268, 0.821], ["O", "2i", 0.0881, 0.0496, 0.2472], ["O", "2i", 0.2975, 0.0045, 0.5454], ["N", "2i", 0.3773, 0.2359, 0.3657], ["N", "2i", 0.4776, 0.7791, 0.6962], ["Cl", "2i", 0.3873, 0.703, 0.11], ["Cl", "2i", 0.4538, 0.7393, 0.3262]], "relaxed_in": "r²SCAN+rVV10", "starting_structure": "a measured one from the Crystallography Open Database"}, "ground_state": {"method": "r²SCAN+rVV10", "program": "our DFT code", "energy_above_hull_meV_per_atom": 356, "magnetic_order": "none"}, "notes_on_the_results": {"notes": ["The remaining notes are on the crystal's structure and ground state.", "Its volume ends 7% smaller than in the measured structure from which it began. The calculation leaves out thermal and zero-point expansion."]}, "run_times": {"this_property": ["Our DFT code, r²SCAN+rVV10 single point with Bader charges (62 atoms, 60 k-points): 41 s on 16 vCPUs (AMD EPYC)."]}}